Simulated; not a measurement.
{"formula": "ZnRhF6", "space_group": "R-3", "property": "magnetic ordering temperature, exchange couplings and magnons", "method": {"name": "r²SCAN fit to collinear orders' energies, with a classical Monte Carlo", "program": "The DFT code and UppASD 6.0.2", "known_error": "On insulators in our tests, it came within a quarter of the measured ordering temperature for 8 of 17, and was mostly too high."}, "notes": ["These values belong to the calculated collinear order, which may well not be the real one, and another order would have others.", "The couplings are from the energies of collinear orders, with the relaxed crystal held. 18 runs were made, in cells of up to 32 atoms. The k-meshes have 48 to 108 points.", "The model leaves out anisotropy, which can hold a collinear order against a small gain.", "The Curie–Weiss temperature is much rougher than an ordering temperature, and can have the wrong sign where couplings compete.", "A coupling's neighbours are the number of such pairs that an atom of its first site has, on average.", "With the same couplings, quantum spins S would have mean-field and Curie–Weiss temperatures (S + 1)/S times as large as these classical ones.", "The remaining notes are on the crystal's structure and ground state.", "r²SCAN can choose the wrong magnetic order, or give one to a crystal that really has none."], "caution": "Some of these results are doubtful; see the notes after them.", "values": {"curie_temperature_K": null, "mean_field_temperature_K": null, "curie_weiss_temperature_K": 0.37, "model_keeps_the_order": false, "magnon_bandwidth_meV": null, "mean_spins_with_what_they_induce_μB": {"Rh": 1.0}, "chief_couplings": [{"pair": "Rh–Rh", "distance_Å": 4.98, "neighbours": 6, "J_meV": -0.04}, {"pair": "Rh–Rh", "distance_Å": 5.39, "neighbours": 6, "J_meV": 0.09}, {"pair": "Rh–Rh", "distance_Å": 7.33, "neighbours": 6, "J_meV": -0.04}, {"pair": "Rh–Rh", "distance_Å": 8.62, "neighbours": 6, "J_meV": 0.01}, {"pair": "Rh–Rh", "distance_Å": 8.86, "neighbours": 6, "J_meV": 0.0}]}, "structure": {"cell": {"a": 4.979, "c": 13.662}, "sites": [["Zn", "3a", 0, 0, 0], ["Rh", "3b", 0, 0, 0.5], ["F", "18f", 0.0118, 0.3628, 0.2486]], "relaxed_in": "r²SCAN", "starting_structure": "a calculated one from the Open Quantum Materials Database"}, "ground_state": {"method": "r²SCAN", "program": "dft", "energy_above_hull_meV_per_atom": 0, "magnetic_order": "ferromagnetic", "kind_of_order_is_decided_in_this_method": false}, "notes_on_the_results": {"notes": ["They are fitted to E = −Σ J e·e over pairs of unit vectors, so a positive J favours parallel spins. There are 6 couplings, out to 8.9 Å, which take in those of longer bonds. Of the couplings, 1 is too small to tell from none, and taken as none. The fit misses the energies by 0.01 meV per spin, where those energies span 0.53 meV per spin. One of the orders lies 0.20 meV per spin below the calculated order.", "All of one atom's couplings add up to: Rh +0.10 meV.", "Cooled in UppASD, the model ends in another collinear order, 0.20 meV per spin below this order. That gain is 80.5% of the cooled state's energy. In that state the Rh–Rh pairs at 4.98 Å that are parallel in this order have a mean cosine of −0.33, and the Rh–Rh pairs at 7.33 Å that are parallel in this order have a mean cosine of −1.00.", "In a classical Monte Carlo (UppASD) the cooled state orders at 1.2 K, against 1.9 K in mean field. Since that state isn't the collinear order that was calculated, neither of its temperatures is given as a value.", "The remaining notes are on the crystal's structure and ground state.", "The crystal's relaxation began in space group P-1 with 8 atoms in the primitive cell, and ended within 0.03 Å of the higher symmetry of space group R-3.", "The magnetic order is undecided, since the lowest states are too close to rank with confidence.", "The gap depends on the order: in r²SCAN and on the same k-points, another state, with opposed spins and no net moment, has a gap that is 0.06 eV wider.", "Without a U, the gap in r²SCAN of a compound with moments on an open d shell can be several times too narrow.", "The ground state leaves out spin–orbit coupling, which is strong on Rh, and can change or remove the moments, and with them the order and any gap."]}, "run_times": {"this_property": ["r²SCAN single point, 18 runs (spin-polarised): from 11 s (16 atoms, 108 k-points) to 67 s (32 atoms, 60 k-points) on 16 vCPUs (Intel Xeon), summing to 8.7 min.", "UppASD, classical Heisenberg Monte Carlo temperature scan with the model's ground state (1 spin and 15 couplings per cell, supercells of some thousands of spins): 21 s on 16 vCPUs (Intel Xeon).", "Together these used 2.4 vCPU-hours."]}}